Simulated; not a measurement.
{"formula": "LaIn2SnTe4", "space_group": "P2/m", "property": "relaxed structure and formation energy", "method": {"name": "r²SCAN+rVV10", "program": "dft"}, "notes": ["A learned potential took the relaxation's first steps, and DFT finished it. No distortion of lower symmetry was looked for, except any that an order of spins or orbitals brings, so the crystal may be unstable against one.", "The values with spin–orbit coupling rest on a further run, with no atom moved. All the others leave it out.", "The hull is built from a list of measured and predicted phases of these elements, in the same method. Most of those were relaxed by a learned potential and then loosely by DFT, which in a few left the potential's cell as it was.", "The states at the Fermi level are averaged over about 0.1 eV.", "A label such as In1 counts that element's sites, in the structure's order.", "The formation energy is relative to double hcp La, fcc In, grey Sn and trigonal Te.", "Our list of phases has no other structure of this formula, so none was compared."], "structure": {"cell": {"a": 7.899, "b": 4.46, "c": 7.996, "beta": 108.94}, "sites": [["La", "1a", 0, 0, 0], ["In", "1f", 0, 0.5, 0.5], ["In", "1g", 0.5, 0, 0.5], ["Sn", "1e", 0.5, 0.5, 0], ["Te", "2m", 0.2493, 0, 0.7521], ["Te", "2n", 0.2492, 0.5, 0.2457]], "relaxed_in": "r²SCAN+rVV10", "before_relaxation": {"source": "a calculated one from the Alexandria database", "space_group": "P2/m", "cell": {"a": 7.968, "b": 4.549, "c": 8.073, "beta": 109.36}, "sites": [["La", "1a", 0, 0, 0], ["In", "1f", 0, 0.5, 0.5], ["In", "1g", 0.5, 0, 0.5], ["Sn", "1e", 0.5, 0.5, 0], ["Te", "2m", 0.2497, 0, 0.7559], ["Te", "2n", 0.2471, 0.5, 0.2411]]}}, "values": {"formation_energy_eV_per_atom": -0.731, "energy_above_hull_meV_per_atom": 114, "cohesive_energy_eV_per_atom": 3.61, "band_gap_eV": 0.0, "states_at_fermi_level_per_eV_per_atom": 0.51, "unenhanced_sommerfeld_coefficient_mJ_per_K2_per_mol_of_atoms": 1.21, "density_g_per_cm3": 6.22, "volume_Å3_per_atom": 33.31, "magnetic_order": "none", "formation_energy_with_spin_orbit_eV_per_atom": -0.723, "band_gap_with_spin_orbit_eV": 0.0, "states_at_fermi_level_with_spin_orbit_per_eV_per_atom": 0.5, "dimensions_of_bonding": 3, "is_polar": false, "nearest_neighbours_Å": {"La–Te": 3.19, "Sn–Te": 3.21, "In–Te": 3.22}, "neighbours": {"La": "6 Te (4 at 3.19 and 2 at 3.22 Å) [LaTe₆ octahedron]", "In1": "6 Te (4 at 3.22 and 2 at 3.26 Å) [InTe₆ octahedron]", "In2": "6 Te (4 at 3.23 and 2 at 3.25 Å) [InTe₆ octahedron]", "Sn": "6 Te at 3.21 Å [SnTe₆ octahedron]", "Te1": "2 Sn at 3.21 Å, 3 In (2 at 3.22 and 1 at 3.25 Å) and 1 La at 3.22 Å", "Te2": "2 La at 3.19 Å, 1 Sn at 3.21 Å and 3 In (2 at 3.23 and 1 at 3.26 Å)"}, "lowest_mixture_of_other_formulas": [{"formula": "LaInTe2", "space_group": "Amm2", "share_of_atoms": 0.5, "formation_energy_eV_per_atom": -1.328, "structure_is_from": "Alexandria"}, {"formula": "InTe", "space_group": "R3m", "share_of_atoms": 0.25, "formation_energy_eV_per_atom": -0.439, "structure_is_by_analogy": true}, {"formula": "SnTe", "space_group": "Fm-3m", "share_of_atoms": 0.25, "formation_energy_eV_per_atom": -0.283, "structure_is_from": "the Materials Project"}], "energy_above_that_mixture_meV_per_atom": 114}, "notes_on_the_results": {"notes": ["Through its 6 Te, La shares edges with 2 La, 6 In and 4 Sn, and corners with 6 In. Through its 6 Te, In1 shares edges with 4 La, 6 In and 2 Sn, and corners with 6 Sn. Through its 6 Te, In2 shares edges with 2 La, 6 In and 4 Sn, and corners with 6 La. Through its 6 Te, Sn shares edges with 4 La, 6 In and 2 Sn, and corners with 6 In.", "No lower state came from starting with parallel or opposed spins."], "on_the_method": {"known_error": "On compounds with a large volume per atom in our tests, it missed measured formation enthalpies by 0.06 eV per atom and volumes by 1.7% on average. Its competing phases and elements may have used any of our builds. Put on one zero, their energies agreed within 0.13 meV per atom in nine of ten, but about one magnetic run in fifty ended in another state."}}, "run_times": {"relaxation_and_ground_state": ["The learned potential PET-MAD, first guess at the structure, which DFT may not use (8 atoms): 10 s on 4 vCPUs (AMD EPYC).", "r²SCAN+rVV10 single point, 5 runs (8 atoms): from 9 s (32 k-points, spin-polarised) to 13 s (140 k-points, light settings) on 4 vCPUs (AMD EPYC), summing to 56 s.", "r²SCAN+rVV10 single point, 9 runs: from 7 s (8 atoms, 120 k-points, spin-polarised, light settings) to 17 s (16 atoms, 60 k-points, spin-polarised, light settings) on 16 vCPUs, summing to 96 s.", "r²SCAN+rVV10 relaxation, 2 runs (8 atoms): 16 s (128 k-points, 7 steps) and 17 s (336 k-points, 4 steps) on 16 vCPUs (AMD EPYC).", "r²SCAN+rVV10 single point with band energies (8 atoms, 168 k-points, bands at 261 k-points): 14 s on 16 vCPUs (AMD EPYC).", "r²SCAN+rVV10 single point with density of states (8 atoms, 80 k-points, 640-point k-mesh for the density of states): 10 s on 16 vCPUs (AMD EPYC).", "r²SCAN+rVV10+SOC single point with density of states (8 atoms, 80 k-points, 640-point k-mesh for the density of states): 34 s on 16 vCPUs (AMD EPYC).", "Together these used 54 vCPU-minutes."]}}